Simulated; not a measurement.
{"formula": "WRh3Ga2", "space_group": "P4/mmm", "property": "electric field gradients and quadrupole couplings", "method": {"name": "r²SCAN", "program": "dft", "known_error": "In our tests on 74 crystals, 83 quadrupole couplings of various elements lay typically 10% from the measured ones, and within 25% four times in five, though small ones can be far off."}, "notes": ["The gradients are for atoms at rest. Vzz is the tensor's principal value of largest size. A coupling is the size of eQVzz/h, for the isotope's tabulated quadrupole moment Q (Stone, IAEA, INDC(NDS)-0833, 2021). A site's number counts its element's sites in the structure's order.", "Spin–orbit coupling is left out, which can move the gradients at and beside W. In our tests it moved some heavy elements' by next to nothing, and Bi's in Bi₂Se₃ by over half.", "We haven't compared a gradient at W with measurement, so the known error doesn't cover it."], "caution": "Some of these results are doubtful; see the notes after them.", "structure": {"cell": {"a": 2.851, "c": 10.227}, "sites": [["W", "1a", 0, 0, 0], ["Rh", "1d", 0.5, 0.5, 0.5], ["Rh", "2h", 0.5, 0.5, 0.1819], ["Ga", "2g", 0, 0, 0.3417]], "relaxed_in": "r²SCAN", "starting_structure": "a calculated one from the Alexandria database"}, "values": {"sites": {"W": {"Vzz_1e21_V_per_m2": 7.99, "asymmetry": 0.0}, "Rh1": {"Vzz_1e21_V_per_m2": 5.75, "asymmetry": 0.0}, "Rh2": {"Vzz_1e21_V_per_m2": 1.62, "asymmetry": 0.0}, "Ga": {"Vzz_1e21_V_per_m2": -1.85, "asymmetry": 0.0, "Vzz_axis": "along c", "isotope": "69Ga", "quadrupole_coupling_size_MHz": 7.67, "highest_NQR_line_MHz": 3.83}}}, "ground_state": {"method": "r²SCAN", "program": "dft", "energy_above_hull_meV_per_atom": 30, "magnetic_order": "none"}, "notes_on_the_results": {"notes": ["By Löwdin's projections, Ga's p orbital along the axis of Vzz holds 0.80 electrons, and the two across it 0.73 each on average. These counts move charge from anions to cations, so they compare only between sites with like neighbours, and to about 0.03 electron. In our tests an imbalance of under 0.2 electron followed the gradient poorly.", "At W, Rh1 and Rh2, a coarser mesh of k-points may change the gradient by up to a quarter, or by 0.04 × 10²¹ V/m² where it is small."]}, "run_times": {"this_property": ["r²SCAN single point with electric field gradients (6 atoms, 4,800 k-points): 11 s on 16 vCPUs (AMD EPYC).", "r²SCAN single point with electric field gradients (6 atoms, 2,312 k-points): 13 s on 4 vCPUs (AMD EPYC).", "r²SCAN single point (6 atoms, 1,014 k-points): 8 s on 4 vCPUs (AMD EPYC).", "Together these used 4.3 vCPU-minutes."]}}